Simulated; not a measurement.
{"formula": "Ca6Au5Ge", "space_group": "Cmmm", "property": "electric field gradients and quadrupole couplings", "method": {"name": "r²SCAN", "program": "dft", "known_error": "In our tests on 74 crystals, 83 quadrupole couplings of various elements lay typically 10% from the measured ones, and within 25% four times in five, though small ones can be far off."}, "notes": ["Spin–orbit coupling is left out, which can move the gradients at and beside Au. In our tests it moved some heavy elements' by next to nothing, and Bi's in Bi₂Se₃ by over half."], "caution": "Some of these results are doubtful; see the notes after them.", "structure": {"cell": {"a": 5.063, "b": 15.185, "c": 7.349}, "sites": [["Ca", "4k", 0, 0, 0.2509], ["Ca", "8n", 0, 0.3348, 0.2522], ["Au", "2b", 0.5, 0, 0], ["Au", "4i", 0, 0.1676, 0], ["Au", "4j", 0, 0.1666, 0.5], ["Ge", "2c", 0.5, 0, 0.5]], "relaxed_in": "r²SCAN", "starting_structure": "a calculated one from the Alexandria database"}, "values": {"sites": null}, "ground_state": {"method": "r²SCAN", "program": "dft", "energy_above_hull_meV_per_atom": 44, "magnetic_order": "none"}, "notes_on_the_results": {"notes": ["The gradients are for atoms at rest. Vzz is the tensor's principal value of largest size, in 10²¹ V/m², and η its asymmetry. C_Q is the size of eQVzz/h, for ¹⁹⁷Au, which has spin 3/2 and Q = +547 mb (Stone, IAEA, INDC(NDS)-0833, 2021). A site's number counts its element's sites in the structure's order. None is given as a value, since a gradient at Au didn't settle.", "At Au1, Vzz = −1.59 along c and η = 0.44, so ¹⁹⁷Au has C_Q = 21.1 MHz and its NQR line at 10.9 MHz. A coarser mesh of k-points changes it by 19%.", "The gradient at Au2 didn't settle, since its Vzz of about +0.28 changes by 0.65 on a coarser mesh of k-points.", "At Au3, Vzz = −2.58 along c and η = 0.40, so ¹⁹⁷Au has C_Q = 34.2 MHz and its NQR line at 17.5 MHz. A coarser mesh of k-points changes it by 21%.", "By Löwdin's projections, Au1's d orbitals hold 9.71 electrons, and dxy + dx²−y² − (dxz + dyz)/2 − dz² is −0.01, with z along the axis of Vzz; Au3's d orbitals hold 9.72 electrons, and dxy + dx²−y² − (dxz + dyz)/2 − dz² is +0.01, with z along the axis of Vzz. These counts move charge from anions to cations, so they compare only between sites with like neighbours, and to about 0.03 electron. A positive imbalance makes Vzz more positive, but uneven p orbitals, which aren't counted, often outweigh it.", "Vzz at other sites: Ca1 +1.02, Ca2 −0.82, Ge −4.03.", "At another element's site that isn't called unsure, a coarser mesh of k-points may change the gradient by up to a quarter, or by 0.04 × 10²¹ V/m² where it is small.", "The remaining notes are on the crystal's structure and ground state.", "The crystal's relaxation began in space group P2/m with 12 atoms in the primitive cell, and ended within 0.03 Å of the higher symmetry of space group Cmmm."]}, "run_times": {"this_property": ["r²SCAN single point with electric field gradients, 2 runs (12 atoms, 800 eV cutoff): 54 s (300 k-points) and 86 s (648 k-points) on 16 vCPUs (AMD EPYC).", "r²SCAN single point (12 atoms, 300 k-points): 23 s on 16 vCPUs (AMD EPYC).", "Together these used 43 vCPU-minutes."]}}